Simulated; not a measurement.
{"material": "amorphous As₄₁Te₅₉", "family": "infrared chalcogenide glasses", "design": {"base": "As", "second": "Te", "second_percent": 59, "third": null, "third_percent": 0, "fourth": null, "fourth_percent": 0}, "nominal_atomic_percent": {"As": 41.0, "Te": 59.0}, "method": "One cell of this glass, which learned potentials quenched from the melt and DFT then relaxed. One cell's values scatter about the glass's. The melts were cooled under a load, which was chosen to bring six trial glasses near their measured densities. So fast a quench leaves more disorder than a real glass has, and the composition may really crystallise or unmix. VASP then calculated the cells in r²SCAN+rVV10 at one k-point, without spin. A cell counts as relaxed if no force is over 0.15 eV/Å. A learned potential proposes how the ions follow a strain or a field, and directions in which it slides are pinned. That can leave one cell's modulus a fifth too high. The moduli are Voigt's averages, an upper bound. Neighbours are counted within 0.4 Å of the sum of their covalent radii but not across four-membered rings, and their means are over the atoms. The mean bond length averages each kind of bond's median. The formation energy is from the elements' crystals and molecules, whose runs had their own cutoff and k-meshes, with no correction. The electrons' responses are plain r²SCAN's. The spectrum is of independent electrons on a finer mesh, with the empty bands raised by HSE06's shift. Tauc's line is fitted where α is 100,000 to 400,000 per cm. The index is at 1550 nm, from that spectrum alone. The index leaves out the defects' absorption, below the Tauc gap or under 0.25 eV in r²SCAN. A nearly gapless cell's index can be a fifth from the others'.", "check_against_measurements": {"summary": "Against measurements on chalcogenide films and glasses, this method's mean error, and its root-mean-square error in a change, were: density 3% low and 4% (32 cases, and 1 with no value); Young's modulus 14% low and 20% (32 cases); index 7% high and 11% (18 cases); dielectric constant κ 4% high and 24% (8 cases, and 2 with no value); Tauc gap 22% low and 29% (27 cases). Over amorphous materials of all sorts, they were 1% high and 2% for 50 bond lengths, and 1% high and 13% for 53 coordination numbers. Between like materials the Tauc gap did no better than predicting no change. There were too few cases to judge dielectric constant κ. No formation energy or thermal conductivity was compared.", "properties": {"density": {"bar": "met", "least_change_taken_as_resolved": "10%"}, "Young's modulus": {"bar": "missed, with an error in a change of 20%, against a bar of 13% and 44% for predicting no change", "least_change_taken_as_resolved": "22%"}, "refractive index": {"bar": "missed, with an error in a change of 11%, against a bar of 3.5% and 22% for predicting no change", "least_change_taken_as_resolved": "13%"}, "mean bond length": {"bar": "missed, with an error in a change of 2.7% among films, against a bar of 2% and 22% for predicting no change", "least_change_taken_as_resolved": "4%"}, "mean coordination number": {"bar": "missed, with an error in a change of 13% (15% among films), against a bar of 10% and 69% for predicting no change", "least_change_taken_as_resolved": "17%"}}, "failed": {"Tauc gap, between like materials": "an error in a change of 29%, against a bar of 9% and 24% for predicting no change"}}, "atoms_in_the_cell": {"As": 42, "Te": 60}, "density_g_per_cm3": 5.341, "youngs_modulus_gpa": 18.787, "mean_coordination": 2.51, "mean_bond_length_angstrom": 2.66, "formation_energy_ev_per_atom": 0.116, "bulk_modulus_gpa": 16.979, "shear_modulus_gpa": 7.14, "failures": [], "structure_from_the_learned_potential": {"cubic_cell_side_angstrom": 14.724, "positions_angstrom": {"As": [[14.3, 11.799, 5.985], [6.688, 14.517, 12.516], [7.657, 8.164, 9.334], [6.501, 0.285, 9.294], [0.671, 12.58, 14.342], [10.291, 7.101, 4.12], [13.444, 0.182, 11.94], [7.307, 3.474, 13.305], [8.898, 1.687, 12.687], [14.05, 2.564, 12.315], [1.388, 5.329, 11.691], [5.986, 0.796, 6.897], [5.397, 1.928, 12.788], [0.827, 1.653, 5.73], [4.238, 14.124, 9.685], [1.446, 2.917, 11.103], [9.755, 8.635, 2.269], [3.88, 2.081, 7.204], [8.25, 11.697, 2.673], [1.338, 4.546, 2.668], [2.717, 8.607, 1.625], [11.002, 4.443, 12.162], [13.302, 14.519, 3.889], [3.541, 5.755, 10.55], [4.302, 6.882, 2.458], [6.935, 4.833, 11.198], [13.285, 0.771, 6.127], [2.051, 0.445, 7.504], [4.97, 5.677, 12.556], [12.193, 11.116, 13.73], [11.494, 10.363, 2.705], [13.113, 9.804, 0.917], [9.046, 5.921, 14.278], [13.459, 8.094, 11.83], [12.236, 10.48, 6.416], [7.616, 12.85, 8.609], [11.018, 7.377, 0.128], [7.648, 9.437, 3.315], [1.98, 7.245, 14.453], [13.403, 8.999, 8.099], [9.423, 4.37, 1.818], [12.724, 3.693, 10.568]], "Te": [[4.046, 11.347, 3.14], [13.006, 8.97, 4.394], [4.619, 8.906, 5.768], [12.121, 4.55, 6.65], [9.548, 1.703, 2.803], [11.003, 13.286, 4.174], [2.764, 13.911, 0.542], [4.59, 10.258, 0.567], [0.096, 2.535, 1.314], [6.54, 10.659, 6.968], [2.977, 13.124, 5.943], [3.768, 2.592, 4.593], [0.209, 6.766, 1.656], [8.886, 9.942, 5.563], [12.865, 5.775, 13.543], [6.686, 14.072, 0.406], [1.783, 4.959, 7.497], [10.107, 13.451, 8.171], [4.611, 12.971, 11.997], [14.631, 6.651, 9.918], [4.847, 2.597, 10.311], [7.392, 3.019, 6.806], [8.066, 5.676, 3.673], [5.275, 4.86, 5.669], [2.166, 1.615, 14.128], [8.153, 11.312, 0.023], [11.477, 1.657, 9.452], [12.7, 2.333, 3.39], [0.984, 9.891, 7.189], [8.742, 6.815, 11.436], [10.522, 12.908, 14.669], [6.908, 2.078, 3.503], [11.716, 5.451, 2.555], [14.275, 6.014, 5.886], [13.701, 13.542, 7.862], [5.357, 1.696, 1.214], [3.449, 8.423, 10.181], [0.86, 9.183, 13.043], [11.041, 2.551, 13.997], [13.134, 10.602, 10.211], [1.96, 0.225, 3.821], [6.197, 13.03, 3.566], [3.538, 4.672, 1.234], [9.657, 0.295, 5.869], [1.173, 14.028, 11.542], [4.665, 7.117, 7.941], [13.448, 14.359, 14.58], [1.159, 11.636, 9.862], [10.491, 9.24, 12.987], [2.918, 6.552, 4.662], [0.105, 11.48, 2.008], [10.975, 5.98, 8.762], [8.215, 11.519, 10.797], [8.454, 6.413, 7.578], [5.572, 8.212, 12.784], [9.021, 2.605, 10.204], [3.974, 11.778, 8.44], [0.42, 2.829, 8.64], [7.008, 7.293, 0.419], [9.74, 9.78, 9.257]]}}, "structure_relaxed_by_dft": {"cubic_cell_side_angstrom": 14.975, "positions_angstrom": {"As": [[14.601, 11.879, 6.172], [6.779, 14.821, 12.687], [7.854, 8.378, 9.651], [6.386, 0.397, 9.421], [0.538, 13.006, 14.573], [10.459, 7.235, 4.286], [13.697, 0.319, 12.062], [7.558, 3.413, 13.428], [9.191, 1.629, 12.821], [14.31, 2.711, 12.45], [1.575, 5.375, 11.94], [5.927, 0.802, 6.993], [5.515, 1.994, 12.933], [0.769, 1.607, 5.883], [4.202, 14.248, 9.845], [1.545, 2.916, 11.338], [9.921, 8.768, 2.427], [3.834, 2.103, 7.203], [8.325, 11.84, 2.738], [1.205, 4.778, 2.607], [2.654, 8.891, 1.523], [11.282, 4.595, 12.113], [13.42, 14.946, 3.856], [3.735, 5.777, 10.755], [4.204, 7.153, 2.444], [7.136, 4.843, 11.386], [13.456, 0.675, 6.198], [2.107, 0.344, 7.563], [5.1, 5.461, 12.816], [12.319, 11.248, 14.109], [11.671, 10.482, 2.957], [13.282, 10.029, 1.096], [9.267, 5.911, 14.631], [13.64, 8.059, 12.106], [12.585, 10.463, 6.612], [7.671, 12.931, 8.592], [11.225, 7.451, 0.202], [7.852, 9.592, 3.577], [1.933, 7.469, 14.614], [13.803, 9.073, 8.335], [9.74, 4.62, 1.906], [13.082, 3.789, 10.577]], "Te": [[4.073, 11.475, 3.19], [13.273, 9.013, 4.518], [4.654, 8.806, 5.876], [12.337, 4.903, 6.829], [9.787, 1.95, 2.502], [10.896, 14.009, 3.747], [2.605, 14.397, 0.541], [4.566, 10.493, 0.57], [0.064, 2.689, 1.393], [6.83, 10.771, 7.221], [3.024, 13.371, 5.904], [3.79, 2.563, 4.591], [0.079, 6.939, 1.471], [9.174, 10.2, 5.755], [13.057, 5.843, 13.755], [6.721, 14.32, 0.355], [1.709, 5.045, 7.631], [10.176, 13.416, 7.977], [4.781, 13.168, 12.175], [0.044, 6.691, 10.268], [5.011, 2.482, 10.381], [7.388, 3.014, 6.797], [8.297, 5.628, 3.84], [5.475, 4.821, 5.79], [2.193, 1.929, 14.461], [8.211, 11.392, 0.114], [11.745, 1.799, 9.402], [13.007, 2.575, 3.689], [1.132, 10.094, 7.52], [8.79, 6.895, 11.79], [10.514, 13.009, 14.918], [7.19, 2.157, 3.341], [11.993, 5.644, 2.816], [14.566, 6.335, 6.095], [13.853, 13.67, 7.929], [5.475, 1.737, 1.153], [3.884, 8.357, 10.456], [0.604, 9.374, 13.335], [11.297, 2.74, 14.0], [13.517, 10.71, 10.456], [1.979, 0.33, 3.87], [6.232, 13.154, 3.569], [3.472, 4.876, 1.291], [9.758, 0.252, 5.95], [1.137, 14.331, 11.763], [5.037, 7.005, 8.028], [13.526, 14.727, 14.697], [1.156, 11.911, 10.055], [10.711, 9.283, 13.341], [2.883, 6.944, 4.714], [14.871, 11.927, 2.012], [11.143, 6.308, 8.914], [8.485, 11.783, 10.817], [8.466, 6.544, 7.927], [5.671, 7.942, 13.384], [9.314, 2.585, 10.379], [4.059, 12.0, 8.449], [0.619, 2.803, 8.782], [7.07, 6.988, 0.718], [10.046, 9.867, 9.571]]}}, "run_times": ["melt and quench on a learned NEP in LAMMPS, and an anneal on PET-MAD-S 1.6, 6 runs (98 to 102 atoms): 855 to 1,251 s each on 4 vCPUs (AMD EPYC, Intel Xeon).", "r²SCAN+rVV10 relaxation in VASP, 6 runs (98 to 102 atoms): 991 to 1,653 s each on 16 vCPUs (AMD EPYC, Intel Xeon).", "r²SCAN response to a field in VASP, with no result, 3 runs: 79 to 4,551 s each on 16 vCPUs (AMD EPYC, Intel Xeon).", "r²SCAN+rVV10 elastic constants in VASP, 6 runs (98 to 102 atoms): 1,029 to 1,365 s each on 16 vCPUs (AMD EPYC, Intel Xeon).", "HSE06 levels in VASP, 4 runs (98 to 102 atoms): 113 to 462 s each on 16 vCPUs (AMD EPYC).", "r²SCAN optical spectrum in VASP, 4 runs (98 to 102 atoms): 667 to 1,013 s each on 16 vCPUs (AMD EPYC).", "r²SCAN response to a field in VASP (98 atoms): 7,473 s on 16 vCPUs (AMD EPYC)."]}